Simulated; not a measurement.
{"property": "core-level binding energies and their shifts (XPS)", "surface": "bare Ir(111)", "species": "MoCl5 (molybdenum pentachloride), adsorbed whole. Its Mo is bonded to 3 Ir of the surface; 4 of its Cl are each bonded to 1 Ir of the surface.", "structure_from": "r²SCAN+rVV10 in our DFT code relaxed it, after a search with a learned potential. It's the lowest structure found in which the adsorbate stays whole, and its reactions, which may lead lower, weren't searched for. In that functional it lies at -4.15 eV from the clean slab and the free adsorbate.", "series": ["Core levels after adsorption of compounds of Mo on bare Ir(111), changing the ligands", "Core levels after adsorption of the compounds MCl5 on bare Ir(111), changing the central atom M", "Core levels after adsorption of MoCl5 on the close-packed faces of bare metals, changing the metal"], "slab": "The slab was cut from the bulk crystal, with 4 atomic layers. The lowest 2 are held at the bulk's places. Here its cell has 64 Ir, Mo and 5 Cl in all, on 1.02 nm², which makes 0.98 of the added species per nm².", "definition": "A binding energy is the energy that takes one electron out of that atom's core shell, with the other electrons relaxed and the nuclei held, as in the main line of an X-ray photoelectron spectrum (XPS). It counts from the Fermi level. For a shift from a gas, the clean face's work function is added. A shift is this line less the other, so that a positive one is a higher binding energy. Its initial-state part is the change in the depth of the shell's Kohn–Sham level without a hole, and its final-state part is the rest, which is negative where the hole is better screened. Satellites, multiplets and vibrations are left out.", "method": "Plane-wave PAW DFT in VASP 6.6.1, in r²SCAN, RPBE and PBEsol, all on that one structure, with a cutoff of 450 eV, real-space projectors, Gaussian smearing of 0.15 eV, a shifted 3×3 mesh, and the Coulomb kernel cut off across the vacuum. The PAW files are Ir, Mo_sv and Cl_GW. Each energy is the difference of two self-consistent total energies, with and without the hole (ΔSCF). The hole is spherical and has no spin, and the rest of the core is frozen. The runs are spin-polarised, with a free moment. The electron goes to the Fermi level. Our own classical correction, for a charge and its mirror image with the calculated dipole, takes out the repulsion of the hole's periodic images. Where a run lost the species' moment, it was started again with a moment held at first and then freed, and the lower state is used, unless that start failed or strongly magnetised the slab. Charges are Bader's, from critic2, and count the hole's own. They're only a rough guide to a shift, since a hole makes its atom's basin swell, and the border between two atoms of one element moves easily. So a species' gain of Bader electrons overstates what the hole draws from the slab, most of all where its atom is bonded to the surface. A bond here is a distance within about 0.4 Å of the sum of two covalent radii.", "scale": "The calculation gives only differences, so each functional is made to match one measured line of each element, which no shift depends on: Mo 3d5/2 at 227.9 eV from the Fermi level in molybdenum (as given by the X-Ray Data Booklet); Cl 2p3/2 at 207.39 eV in HCl gas (as given by Beach, 1985); Ir 4f7/2 at 60.8 eV from the Fermi level in iridium (as given by the X-Ray Data Booklet).", "known_errors": "Our lab check was on faces of metals, clean and with atoms or small molecules. r²SCAN missed 19 measured shifts of the substrate's own top atoms by 0.07 eV on average, or 20% of their mean size (RPBE by 0.06 eV and PBEsol by 0.06 eV), and by 0.1 at most, and had the right sign in 15 of the 15 of 0.2 eV or more. It missed 34 binding energies by 0.20 eV on average, or 0.05% (RPBE by 0.26 eV and PBEsol by 0.27 eV), and by 0.7 at most. In a change of those from one species or surface to another it missed by 0.29 eV, or 23% of the changes' mean size. That met our own marks. It had no case like this one, with such a species on this sort of substrate, so these values' errors may be larger. A transition metal's own line in a compound is less sure: r²SCAN missed 6 measured shifts of Ti, Cr, Fe and Co between gases by 0.45 eV on average, or 18% (HSE06 by 0.30 eV). The scale of Mo is set in a metallic crystal, and carries over to other materials less well. On such scales r²SCAN's binding energies of gases were off from measurements by -0.1 to +0.1 eV for Sn, -1.2 to -0.3 eV for Ti, -1.1 to -0.3 eV for Cr, +0.3 to +0.4 eV for Fe and +0.2 to +0.9 eV for Co (at most 0.3%), and no other element was tested. A distance between such a line and another element's has that error too, and shifts between like compounds should be surer. On the molecules by which we chose the PAW files, r²SCAN's shifts differed on average from those of all-electron PySCF, whose whole core relaxes, by 0.17 eV for Mo (3%; 4 molecules; 0.04 eV in the final-state part alone) and 0.09 eV for Cl (3%; 7 molecules; 0.03 eV in the final-state part alone). No all-electron calculation has tested the frozen core of Ir. In tests on Al, Cu or Ru, a line moved by 0.02 eV on average and 0.07 at most with the holes twice as far apart, at the same coverage (6 holes, in PBEsol); by 0.01 eV on average and 0.02 at most with a finer k-mesh (6 holes, in PBEsol); by 0.04 eV on average and 0.14 at most with a cutoff of 600 eV and exact projectors (6 holes, in r²SCAN). At the top of a tall species the holes' distance moved one by 0.11 eV. No thicker slab of a metal was tested. No shift of a surface species from a free molecule was checked against measurements, and such a one also has the error of the face's vacuum level. The lines are for this coverage, and include the field of the species in the other cells. In three PBEsol tests outside metals, a quarter of the coverage moved a line by 0.14 to 0.37 eV, or 14 to 27% of the species' change to the vacuum level. A line also depends on its structure: bonds 0.02 Å shorter moved one molecule's Hf 4f by 0.22 eV.", "substrate": {"about": "Its own lines are of a hole in a supercell of 64 atoms of the bulk crystal, at the slab's calculated lattice. The scales' crystals have lattices of their own, so even a pure metal's line can differ a little from the one that sets its scale.", "binding_energy_eV": {"Ir 4f7/2": {"r²SCAN": 60.81, "RPBE": 60.81, "PBEsol": 60.81}}, "clean_face's_work_function_eV": {"r²SCAN": 5.56, "RPBE": 5.35, "PBEsol": 5.64}, "work_function_with_the_species_in_r²SCAN_eV": 5.91}, "lines": [{"line": "Mo 3d5/2", "atom": "Mo1", "which_is": "Mo in MoCl5, bonded to 5 Cl, and to 3 Ir of the surface", "atoms_like_it_with_itself": 1, "bond_lengths_ang": {"Cl": [2.32, 2.41, 2.41, 2.57, 2.57], "surface Ir": [2.5, 2.83, 2.83]}, "height_over_the_clean_face's_outermost_heavy_atom_ang": 2.2, "doubt": "The atom has a moment, so its measured line is split by the hole's spin, and this is only about the mean of those parts.", "binding_energy_eV": {"r²SCAN": 228.86, "RPBE": 228.7, "PBEsol": 228.68}, "shifts": [{"from": "free Mo(CO)6's Mo bonded to 6 C", "eV": {"r²SCAN": -0.43, "RPBE": -0.66, "PBEsol": -0.47}, "initial-state_part_in_r²SCAN_eV": 2.59, "final-state_part_in_r²SCAN_eV": -3.02}], "in_r²SCAN": {"bader_charge_without_and_with_the_hole_e": [1.62, 1.23], "species'_gain_of_bader_electrons_with_the_hole": 1.18, "moment_without_and_with_the_hole_muB": [0.98, 1.26], "correction_for_the_hole's_images_already_included_eV": 0.0}}, {"line": "Cl 2p3/2", "atom": "Cl2", "which_is": "Cl in MoCl5, bonded to Mo, and to Ir of the surface", "atoms_like_it_with_itself": 2, "bond_lengths_ang": {"Mo": [2.57], "surface Ir": [2.39]}, "height_over_the_clean_face's_outermost_heavy_atom_ang": 2.4, "binding_energy_eV": {"r²SCAN": 197.94, "RPBE": 198.06, "PBEsol": 198.12}, "shifts": [{"from": "free HCl's Cl bonded to H", "eV": {"r²SCAN": -3.88, "RPBE": -3.97, "PBEsol": -3.62}, "initial-state_part_in_r²SCAN_eV": 0.62, "final-state_part_in_r²SCAN_eV": -4.5}], "in_r²SCAN": {"bader_charge_without_and_with_the_hole_e": [-0.43, 0.02], "species'_gain_of_bader_electrons_with_the_hole": 0.7, "correction_for_the_hole's_images_already_included_eV": -0.01}}, {"line": "Cl 2p3/2", "atom": "Cl3", "which_is": "Cl in MoCl5, bonded to Mo, and to Ir of the surface", "atoms_like_it_with_itself": 2, "bond_lengths_ang": {"Mo": [2.41], "surface Ir": [2.39]}, "height_over_the_clean_face's_outermost_heavy_atom_ang": 2.5, "binding_energy_eV": {"r²SCAN": 198.34, "RPBE": 198.43, "PBEsol": 198.48}, "shifts": [{"from": "free HCl's Cl bonded to H", "eV": {"r²SCAN": -3.49, "RPBE": -3.61, "PBEsol": -3.26}, "initial-state_part_in_r²SCAN_eV": 1.02, "final-state_part_in_r²SCAN_eV": -4.51}], "in_r²SCAN": {"bader_charge_without_and_with_the_hole_e": [-0.4, 0.02], "species'_gain_of_bader_electrons_with_the_hole": 0.74, "correction_for_the_hole's_images_already_included_eV": -0.01}}, {"line": "Cl 2p3/2", "atom": "Cl4", "which_is": "Cl in MoCl5, bonded to Mo", "atoms_like_it_with_itself": 1, "bond_lengths_ang": {"Mo": [2.32]}, "height_over_the_clean_face's_outermost_heavy_atom_ang": 4.5, "doubt": "The hole draws much of an electron from the slab, although it lies over 4 Å above the surface. That state may be weak in a spectrum, whose main line would then lie higher.", "binding_energy_eV": {"r²SCAN": 197.23, "RPBE": 197.39, "PBEsol": 197.46}, "shifts": [{"from": "free HCl's Cl bonded to H", "eV": {"r²SCAN": -4.6, "RPBE": -4.65, "PBEsol": -4.29}, "initial-state_part_in_r²SCAN_eV": -0.56, "final-state_part_in_r²SCAN_eV": -4.04}], "in_r²SCAN": {"bader_charge_without_and_with_the_hole_e": [-0.49, 0.04], "species'_gain_of_bader_electrons_with_the_hole": 0.88, "correction_for_the_hole's_images_already_included_eV": -0.1}}, {"line": "Ir 4f7/2", "atom": "Ir5", "which_is": "surface Ir bonded to 9 Ir, and to Cl and Mo of the species", "atoms_like_it_with_itself": 2, "bond_lengths_ang": {"Ir": "2.70 to 2.79", "species Cl": [2.39], "species Mo": [2.83]}, "height_over_the_clean_face's_outermost_heavy_atom_ang": 0.1, "binding_energy_eV": {"r²SCAN": 60.61, "RPBE": 60.62, "PBEsol": 60.63}, "shifts": [{"from": "the substrate's own line", "eV": {"r²SCAN": -0.2, "RPBE": -0.19, "PBEsol": -0.18}, "initial-state_part_in_r²SCAN_eV": -0.23, "final-state_part_in_r²SCAN_eV": 0.03}], "in_r²SCAN": {"bader_charge_without_and_with_the_hole_e": [0.01, -0.14], "correction_for_the_hole's_images_already_included_eV": 0.0}}, {"line": "Ir 4f7/2", "atom": "Ir6", "which_is": "surface Ir bonded to 9 Ir, and to Cl of the species", "atoms_like_it_with_itself": 2, "bond_lengths_ang": {"Ir": "2.69 to 2.78", "species Cl": [2.39]}, "height_over_the_clean_face's_outermost_heavy_atom_ang": 0.1, "binding_energy_eV": {"r²SCAN": 60.6, "RPBE": 60.6, "PBEsol": 60.6}, "shifts": [{"from": "the substrate's own line", "eV": {"r²SCAN": -0.21, "RPBE": -0.21, "PBEsol": -0.2}, "initial-state_part_in_r²SCAN_eV": -0.25, "final-state_part_in_r²SCAN_eV": 0.04}], "in_r²SCAN": {"bader_charge_without_and_with_the_hole_e": [0.1, -0.06], "correction_for_the_hole's_images_already_included_eV": 0.0}}, {"line": "Ir 4f7/2", "atom": "Ir7", "which_is": "surface Ir bonded to 9 Ir, and to Mo of the species", "atoms_like_it_with_itself": 1, "bond_lengths_ang": {"Ir": "2.67 to 2.79", "species Mo": [2.5]}, "height_over_the_clean_face's_outermost_heavy_atom_ang": 0.0, "binding_energy_eV": {"r²SCAN": 60.54, "RPBE": 60.55, "PBEsol": 60.55}, "shifts": [{"from": "the substrate's own line", "eV": {"r²SCAN": -0.27, "RPBE": -0.26, "PBEsol": -0.25}, "initial-state_part_in_r²SCAN_eV": -0.38, "final-state_part_in_r²SCAN_eV": 0.11}], "in_r²SCAN": {"bader_charge_without_and_with_the_hole_e": [-0.17, -0.32], "correction_for_the_hole's_images_already_included_eV": 0.0}}], "agreement_of_the_functionals": {"shifts_whose_sign_they_agree_on": 7, "shifts_whose_sign_they_disagree_on": 0, "their_mean_span": "0.19 eV, or 10% of the shifts' mean size"}, "clean_face's_top_atoms'_binding_energies_in_r²SCAN_eV": ["Ir bonded to 9 Ir, 0.0 Å deep: 60.34", "Ir bonded to 12 Ir, 2.2 Å deep: 60.96"], "structure": {"about": "In Å, with z along the outward normal. The atoms with lines are numbered, and the rest of the species and the slab's nearest atoms follow.", "cell_ang": [[10.844, 0.0, 0.0], [-5.422, 9.391, 0.0], [0.0, 0.0, 22.0]], "atoms": ["Mo1 0.00 0.00 0.00", "Cl2 0.12 -2.57 0.14", "Cl3 -2.34 -0.54 0.22", "Cl4 0.37 -0.21 2.28", "Ir5 -0.43 1.84 -2.10", "Ir6 2.35 1.80 -2.17", "Ir7 0.98 -0.57 -2.23", "Cl -0.70 2.30 0.22", "Cl 2.28 1.18 0.14", "Ir -0.38 -2.93 -2.17", "Ir -1.81 -0.55 -2.10", "Ir 0.94 -2.11 -4.42", "Ir -0.42 0.24 -4.36", "Ir 2.30 0.24 -4.42", "Ir 3.64 2.57 -4.40", "Ir 2.33 -2.89 -2.26", "Ir 3.67 -0.57 -2.26", "Ir 5.03 1.81 -2.25", "Ir 3.65 4.15 -2.25", "Ir -1.77 4.18 -2.26", "Ir 0.95 2.56 -4.36", "Ir 0.95 4.18 -2.25", "Ir -3.16 1.83 -2.27", "Ir -1.75 2.57 -4.41", "Ir 6.34 -0.55 -2.26", "Ir 2.28 6.48 -2.25"]}, "run_times": ["the ground state of a slab in VASP, in PBEsol and then RPBE and then r²SCAN (70 atoms): 5,286 s on 16 vCPUs (AMD EPYC).", "the ground state of a slab in VASP, in r²SCAN and then RPBE and then PBEsol (70 atoms): 2,705 s on 16 vCPUs (AMD EPYC).", "a core hole of a slab in VASP, in PBEsol and then RPBE and then r²SCAN, 7 runs (70 atoms): 5,276 to 6,570 s each on 16 vCPUs (AMD EPYC, Intel Xeon).", "a core hole of a slab in VASP, in r²SCAN and then RPBE and then PBEsol (70 atoms): 7,005 s on 16 vCPUs (Intel Xeon)."]}